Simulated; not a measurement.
{"formula": "ZrIr0.5Mn0.5Ge", "space_group": "Pnma", "property": "random alloy", "of": {"alloy": "ZrIr1-xMnxGe", "x": 0.5}, "method": {"name": "r²SCAN on a special quasirandom cell of 60 atoms, at 0 K and without the entropy of mixing", "program": "The DFT code, and icet 4.0 for the arrangement", "known_error": "We have no test on such alloys, and in our tests on eight alloys of two metals, the mixing energy missed the measured or fitted one by 17 meV per atom on average, and by 48 in Cu–Au."}, "notes": ["The cell's spins were started in the antiferromagnetic order that was found for ZrMnGe. No other start was tried, so a lower state may exist, and a real alloy's spins may be disordered. The mixing energy is taken from each end member's own lowest state, which for ZrIrGe has no moments.", "In our tests on metals, r²SCAN made strong magnets' moments 14% too large on average, and gave moments to many that have no magnetic order, which can also shift a mixing energy."], "structure": {"cell": {"a": 6.614, "b": 3.958, "c": 7.731}, "sites": [["Zr", "4c", 0.0263, 0.25, 0.1811], [{"Ir": 0.5, "Mn": 0.5}, "4c", 0.1463, 0.25, 0.5604], ["Ge", "4c", 0.2663, 0.25, 0.8742]], "relaxed_in": "r²SCAN", "starting_structure": "one between the relaxed ZrIrGe and ZrMnGe, both begun in the structure of ZrIrGe, which is a calculated one from the Materials Project"}, "values": {"mixing_energy_meV_per_atom": 9.3, "interaction_parameter_eV_per_shared_site": 0.112, "formation_energy_eV_per_atom": -0.828, "net_spin_moment_μB_per_atom": 0.0, "mean_sizes_of_spin_moments_in_atomic_spheres_μB": {"Zr": 0.11, "Mn": 3.4}, "density_g_per_cm3": 9.43, "volume_Å3_per_atom": 16.87, "volume_above_vegards_law_percent": -0.3}, "ground_state": {"method": "r²SCAN", "program": "dft", "energy_above_hull_meV_per_atom": 12}, "notes_on_the_results": {"notes": ["The mixing energy takes the end members on the cell's own k-points, and would be 9.2 meV per atom with them on their usual meshes. In our tests on small cells of metals, the k-points left errors of up to 4 meV per atom in the mixing energy.", "The structure is the supercell's average, in ZrIrGe's symmetry, and the atoms lie up to 0.11 Å from its sites. A learned potential took the relaxation's first steps, and DFT finished it.", "The formation energy is relative to ω-Zr (lower in r²SCAN than its usual form), fcc Ir, antiferromagnetic δ-Mn (lower in r²SCAN than its usual form) and diamond Ge."]}, "run_times": {"this_property": ["r²SCAN single point, 9 runs (12 atoms): from 11 s (168 k-points, light settings) to 40 s (168 k-points, spin-polarised, light settings) on 4 vCPUs (AMD EPYC), summing to 3.1 min.", "r²SCAN single point, 4 runs: from 10 s (12 atoms, 450 k-points) to 27 s (24 atoms, 96 k-points, spin-polarised, light settings) on 16 vCPUs (AMD EPYC), summing to 75 s.", "r²SCAN relaxation (12 atoms, 200 k-points, 7 steps): 14 s on 16 vCPUs (AMD EPYC).", "r²SCAN single point with band energies (12 atoms, 224 k-points, bands at 210 k-points): 13 s on 16 vCPUs (AMD EPYC).", "r²SCAN single point with density of states (12 atoms, 108 k-points, 864-point k-mesh for the density of states): 12 s on 16 vCPUs (AMD EPYC).", "r²SCAN+SOC single point with density of states (12 atoms, 108 k-points, 864-point k-mesh for the density of states): 39 s on 16 vCPUs (AMD EPYC).", "The learned potential PET-OMat, first guess at the structure, which DFT may not use (12 atoms): 10 s on 4 vCPUs (AMD EPYC).", "r²SCAN single point, 8 runs (12 atoms, spin-polarised): from 17 s (54 k-points) to 34 s (168 k-points, light settings) on 4 vCPUs (AMD EPYC), summing to 3.5 min.", "r²SCAN single point, 14 runs: from 13 s (12 atoms, 168 k-points, spin-polarised, light settings) to 7.8 min (60 atoms, 100 k-points, spin-polarised) on 16 vCPUs (AMD EPYC), summing to 14 min.", "r²SCAN relaxation, 3 runs (spin-polarised, 6 steps): from 13 s (12 atoms, 200 k-points) to 9.8 min (60 atoms, 48 k-points) on 16 vCPUs (AMD EPYC), summing to 11 min.", "r²SCAN single point with band energies, 4 runs (12 atoms, 450 k-points, spin-polarised): from 27 s (bands at 22 k-points) to 1.7 min (bands at 619 k-points) on 16 vCPUs (AMD EPYC), summing to 3.7 min.", "The learned potential PET-OMat, relaxations of the shaken end members, with the choice of their supercell (60 atoms): 26 s on 4 vCPUs (AMD EPYC).", "icet and the learned potential PET-OMat, search for a special quasirandom structure, and its relaxation to start DFT from (60 atoms): 37 s on 4 vCPUs (AMD EPYC).", "Together these used 8.7 vCPU-hours.", "Of these, the runs added for a random alloy's supercell (methods run: r²SCAN, a learned potential) used 8.5 vCPU-hours.", "A calculation may also rest on runs that weren't added for it.", "Its runs, timed or not, include those on its pure end members."]}}